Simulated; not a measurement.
{"formula": "La2Zn5Al3", "space_group": "P-4m2", "property": "relaxed structure and formation energy", "method": {"name": "r²SCAN", "program": "dft", "known_error": "On alloys and other crystals with few anions or none in our tests, it missed measured formation enthalpies by 0.05 eV per atom and volumes by 1.5% on average. Its competing phases and elements may have used any of our builds. Put on one zero, their energies agreed within 0.13 meV per atom in nine of ten, but about one magnetic run in fifty ended in another state."}, "notes": ["A learned potential took the relaxation's first steps, and DFT finished it. No distortion of lower symmetry was looked for, except any that an order of spins or orbitals brings, so the crystal may be unstable against one.", "The hull is built from a list of measured and predicted phases of these elements, in the same method. Most of those were relaxed by a learned potential and then loosely by DFT, which in a few left the potential's cell as it was.", "The states at the Fermi level are averaged over about 0.1 eV.", "A label such as Zn1 counts that element's sites, in the structure's order.", "The formation energy is relative to double hcp La, hcp Zn and fcc Al."], "values": {"formation_energy_eV_per_atom": -0.426, "energy_above_hull_meV_per_atom": 48, "cohesive_energy_eV_per_atom": 3.03, "band_gap_eV": 0.0, "states_at_fermi_level_per_eV_per_atom": 0.4, "unenhanced_sommerfeld_coefficient_mJ_per_K2_per_mol_of_atoms": 0.94, "density_g_per_cm3": 5.72, "volume_Å3_per_atom": 19.9, "magnetic_order": "none", "dimensions_of_bonding": 3, "is_polar": false, "nearest_neighbours_Å": {"Zn–Al": 2.49, "Zn–Zn": 2.53, "Al–Al": 2.64, "La–Al": 3.3}, "neighbours": {"La": "6 Al (4 at 3.30 and 2 at 3.47 Å) and 10 Zn (4 at 3.32, 4 at 3.37 and 2 at 3.47 Å)", "Zn1 and Zn2": "8 Zn (4 at 2.53 and 4 at 3.07 Å) and 4 La at 3.37 Å", "Zn3": "8 Al (4 at 2.64 and 4 at 3.07 Å) and 4 La at 3.47 Å [distorted cuboctahedron]", "Zn4": "1 Al at 2.49 Å, 4 Zn at 2.53 Å and 4 La at 3.32 Å", "Al1": "4 Al at 2.64 Å, 4 Zn at 3.07 Å and 4 La at 3.47 Å [distorted cuboctahedron]", "Al2": "3 Zn (1 at 2.49 and 2 at 2.64 Å), 2 Al at 2.64 Å and 4 La at 3.30 Å"}, "lowest_mixture_of_other_formulas": [{"formula": "LaZn2Al2", "space_group": "I4/mmm", "share_of_atoms": 0.75, "formation_energy_eV_per_atom": -0.507, "structure_is_from": "the Materials Project"}, {"formula": "LaZn4", "space_group": "Cmcm", "share_of_atoms": 0.25, "formation_energy_eV_per_atom": -0.372, "structure_is_from": "the Materials Project"}], "energy_above_that_mixture_meV_per_atom": 48}, "structure": {"cell": {"a": 4.34, "c": 10.563}, "sites": [["La", "2g", 0, 0.5, 0.2435], ["Zn", "1a", 0, 0, 0], ["Zn", "1b", 0.5, 0.5, 0], ["Zn", "1c", 0.5, 0.5, 0.5], ["Zn", "2g", 0, 0.5, 0.8776], ["Al", "1d", 0, 0, 0.5], ["Al", "2g", 0, 0.5, 0.6417]], "relaxed_in": "r²SCAN", "before_relaxation": {"source": "a calculated one from the Alexandria database", "space_group": "P-4m2", "cell": {"a": 4.367, "c": 10.626}, "sites": [["La", "2g", 0, 0.5, 0.2457], ["Zn", "1a", 0, 0, 0], ["Zn", "1b", 0.5, 0.5, 0], ["Zn", "1c", 0.5, 0.5, 0.5], ["Zn", "2g", 0, 0.5, 0.8766], ["Al", "1d", 0, 0, 0.5], ["Al", "2g", 0, 0.5, 0.6416]]}}, "notes_on_the_results": {"notes": ["Another structure of this formula, one from Alexandria in space group Ibam, lies 30 meV per atom below the crystal. That structure has a formation energy of −0.456 eV per atom and 19.8 Å³ per atom, and is listed with 20 atoms in its primitive cell. On its own mesh of k-points, that structure's gap is zero in r²SCAN.", "No lower state came from starting with parallel or opposed spins."]}, "run_times": {"relaxation_and_ground_state": ["The learned potential PET-MAD, first guess at the structure, which DFT may not use (10 atoms): 15 s on 4 vCPUs (AMD EPYC).", "r²SCAN single point, 8 runs (10 atoms): from 11 s (196 k-points, light settings) to 44 s (432 k-points) on 4 vCPUs (Intel Xeon), summing to 3.9 min.", "r²SCAN single point, 4 runs (20 atoms, spin-polarised, light settings): from 6 s to 18 s (both of those: 98 k-points) on 16 vCPUs, summing to 49 s.", "r²SCAN relaxation (10 atoms, 196 k-points, 6 steps): 23 s on 4 vCPUs (Intel Xeon).", "r²SCAN single point with band energies (10 atoms, 256 k-points, bands at 115 k-points): 25 s on 16 vCPUs (Intel Xeon).", "Together these used 38 vCPU-minutes."]}}